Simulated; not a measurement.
{"formula": "NbPtGa2", "space_group": "P4/mmm", "property": "orbital make-up of the electronic states", "method": {"name": "r²SCAN, with Löwdin's projections of the states", "program": "our DFT code", "known_error": "In our tests on 61 crystals, our DFT code and VASP agreed within 0.05 eV on a centre and 1 point on a share nine times in ten, but another choice of orbitals often changes a share by 10 to 60% of itself, and typically moves a centre by 0.1 eV, or by 0.3 for an early metal's d and 0.7 for a metal's p."}, "notes": ["Our DFT code projects the states on free atoms' orbitals, made orthogonal by Löwdin's method, and our own script averages over energy, so counts and shares are approximate.", "A shell's centre is the mean energy of the middle 80% of its filled states, over all its element's atoms, and its marks are the means around their 10% and 90% points. Its count includes its share of the bonds, so a formally empty shell has one too.", "Energies are from the Fermi level, and states are counted down to −12 eV, or −17 for Nb 4d, Ga 4s and Ga 4p. A shell may have gaps between its marks, so its centre is a mean and needn't be a level. Weight in a distant band can pull a mark far out, and the centre too.", "Densities of states are of both spins, and are converged to about 5%, except beside narrow peaks and in dips. Those at the Fermi level are averaged over about 0.1 eV, so beside a steep edge they take in its tail.", "The rest of the states lies in shells that aren't named, such as most elements' outer s, or in no orbital, as between the atoms. Most metals' empty p shells aren't projected on, so their neighbours' counts and shares take in part of that weight.", "These states are calculated without spin–orbit coupling, which would split Pt 5d."], "structure": {"cell": {"a": 4.071, "c": 3.758}, "sites": [["Nb", "1a", 0, 0, 0], ["Pt", "1c", 0.5, 0.5, 0], ["Ga", "2e", 0, 0.5, 0.5]], "relaxed_in": "r²SCAN", "starting_structure": "a calculated one from the Alexandria database"}, "values": {"filled_shells": {"Nb 4d": {"electrons_per_atom": 4.5, "centre_eV": -2.61, "lower_mark_eV": -6.5, "upper_mark_eV": -0.4}, "Pt 5d": {"electrons_per_atom": 8.9, "centre_eV": -3.67, "lower_mark_eV": -5.6, "upper_mark_eV": -1.4}, "Ga 4s": {"electrons_per_atom": 1.0, "centre_eV": -7.28, "lower_mark_eV": -10.0, "upper_mark_eV": -2.2}, "Ga 4p": {"electrons_per_atom": 2.1, "centre_eV": -4.21, "lower_mark_eV": -8.4, "upper_mark_eV": -1.2}}, "states_at_the_fermi_level_per_eV_per_atom": 0.47, "mean_states_per_eV_per_atom_in_ranges_from_the_fermi_level": {"−1.5 to 0 eV": 0.58, "−0.3 to 0 eV": 0.47, "0 to 0.3 eV": 0.44, "0 to 1.5 eV": 0.52}, "shares_at_the_fermi_level_percent": {"Nb 4d": 55, "Pt 5d": 23, "Ga 4p": 11, "Ga 4s": 7, "the rest": 3}, "states_at_the_fermi_level_per_eV_per_atom_of_its_element": {"Nb 4d": 1.04, "Pt 5d": 0.44, "Ga 4s": 0.064, "Ga 4p": 0.11}}, "ground_state": {"method": "r²SCAN", "program": "our DFT code", "energy_above_hull_meV_per_atom": 122, "magnetic_order": "none"}, "notes_on_the_results": {"notes": ["Within 1.5 eV of the Fermi level the density of states, per eV and atom and averaged over about 0.1 eV, is highest (1.01) at −1.35 eV. Within 1.5 eV of the Fermi level it is lowest (0.33) at +0.55 eV."]}, "run_times": {"this_property": ["Our DFT code, r²SCAN single point with density of states (4 atoms, 810 k-points, 4,608-point k-mesh for the density of states): 53 s on 4 vCPUs (Intel Xeon)."]}}